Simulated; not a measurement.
{"formula": "ZrBr", "space_group": "R-3m", "property": "one free layer's structure and bands, and the energy to peel it off the crystal", "method": {"name": "r²SCAN+rVV10", "program": "dft", "known_error": "In our tests its exfoliation energies lay within the wide scatter of measurements for three crystals and 35% under the one measurement for a fourth, and of gapless layers only graphene has been compared, whose work function it put 0.3 eV too low."}, "notes": ["The layer's values leave out spin–orbit coupling.", "The shortest contact between the crystal's layers is Br–Br.", "The layer was relaxed with about 14 Å of vacuum between its images, keeping its symmetry, and wasn't tested for distortions or unstable vibrations. Its cell is converged to about 0.3% by its stress, with any steps made between relaxations in fixed cells.", "The space group and the ground state are the bulk crystal's, as are the sizes of the errors in the later notes, though their warnings about the method hold for the layer too."], "caution": "The crystal's structure or ground state is in some doubt; see the notes after the results.", "structure": {"free_layer": {"layer_group_in_its_standard_setting": "p-3m1", "cell": {"a": 3.516, "b": 3.516, "gamma": 120.0}, "columns": ["element", "x", "y", "height_Å"], "atoms": [["Zr", 0.3333, 0.6667, -1.167], ["Zr", 0.6667, 0.3333, 1.167], ["Br", 0.0, 0.0, -3.051], ["Br", 0.0, 0.0, 3.051]], "relaxed_in": "r²SCAN+rVV10"}, "bulk_crystal": {"cell": {"a": 3.516, "c": 28.12}, "sites": [["Zr", "6c", 0, 0, 0.2082], ["Br", "6c", 0, 0, 0.3915]], "relaxed_in": "r²SCAN+rVV10", "starting_structure": "a measured one from the Crystallography Open Database"}}, "values": {"exfoliation_energy_meV_per_Å2": 17.7, "exfoliation_energy_meV_per_atom": 47, "layer_band_gap_eV": 0.0, "layer_work_function_eV": 3.51, "layer_magnetic_order": "none", "layer_thickness_between_outermost_nuclei_Å": 6.1, "layer_strain_when_freed_percent": 0.0, "layer_spacing_in_the_crystal_Å": 9.37, "shortest_contact_between_layers_Å": 3.85}, "ground_state": {"method": "r²SCAN+rVV10", "program": "dft", "energy_above_hull_meV_per_atom": 0, "magnetic_order": "none"}, "notes_on_the_results": {"notes": ["The layer's bands touch or nearly do, so in this method any gap is under 0.05 eV.", "The remaining notes are on the crystal's structure and ground state.", "The ground state's bands, in r²SCAN+rVV10, touch or overlap only slightly, and that functional can close a real gap."]}, "run_times": {"this_property": ["r²SCAN+rVV10 single point, 6 runs (4 atoms): from 6 s (256 k-points, cell with vacuum) to 20 s (1,792 k-points) on 4 vCPUs (AMD EPYC), summing to 84 s.", "r²SCAN+rVV10 single point (4 atoms, 1,792 k-points): 11 s on 16 vCPUs (AMD EPYC).", "r²SCAN+rVV10 relaxation in a fixed cell, 2 runs (4 atoms, 256 k-points, cell with vacuum): 9 s (2 steps) and 10 s (4 steps) on 4 vCPUs (AMD EPYC).", "r²SCAN+rVV10 single point with band energies, 2 runs (4 atoms, 256 k-points, cell with vacuum): 7 s (bands at 168 k-points) and 10 s (bands at 348 k-points) on 16 vCPUs (AMD EPYC).", "r²SCAN+rVV10 single point with band energies (4 atoms, 256 k-points, bands at 12 k-points, cell with vacuum): 10 s on 4 vCPUs (AMD EPYC).", "Together these used 15 vCPU-minutes."]}}